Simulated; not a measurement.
{"formula": "ZrAl4C4", "space_group": "P-3m1", "property": "plasma frequency and Fermi velocity", "method": {"name": "r²SCAN", "program": "The DFT code and BoltzTraP2 26.3.1", "known_error": "In our tests on 28 metals, its plasma frequencies missed the measured ones by 13% in the median and were mostly too high, most of all in the magnets Fe and FeSn, at 1.7 and 2.6 times the measured."}, "notes": ["BoltzTraP2 interpolated the bands from 347 irreducible k-points. The sums over the Fermi surface are at 300 K, without spin–orbit coupling. The plasma frequency is Drude's, unscreened. All electrons are taken to have one mean free path λ, which isn't calculated. Correlations that make electrons heavier are left out."], "values": {"plasma_frequency_eV": 1.83, "rms_fermi_velocity_1e5_m_per_s": 3.21, "resistivity_times_mean_free_path_1e-16_ohm_m2": 60.1, "lowest_plasma_frequency_eV": 0.38, "highest_plasma_frequency_eV": 2.22, "resistivity_times_mean_free_path_along_best_axis_1e-16_ohm_m2": 41.7, "resistivity_times_mean_free_path_along_worst_axis_1e-16_ohm_m2": 517}, "structure": {"cell": {"a": 3.34, "c": 21.992}, "sites": [["Zr", "2d", "1/3", "2/3", 0.0618], ["Al", "2c", 0, 0, 0.1662], ["Al", "2c", 0, 0, 0.3519], ["Al", "2d", "1/3", "2/3", 0.5452], ["Al", "2d", "1/3", "2/3", 0.7314], ["C", "1a", 0, 0, 0], ["C", "1b", 0, 0, 0.5], ["C", "2c", 0, 0, 0.2542], ["C", "2d", "1/3", "2/3", 0.6323], ["C", "2d", "1/3", "2/3", 0.8747]], "relaxed_in": "r²SCAN", "starting_structure": "a calculated one from the Materials Project"}, "ground_state": {"method": "r²SCAN", "program": "dft", "energy_above_hull_meV_per_atom": 18, "magnetic_order": "none"}, "notes_on_the_results": {"notes": ["The plasma frequency is 2.22 eV in the ab plane and 0.38 along c, with a root mean square of 1.83. On their own k-mesh, these sums have 0.15 states per eV and atom at the Fermi level.", "The resistivity times λ is 41.7 × 10⁻¹⁶ Ω m² in the ab plane and 517 along c, with a harmonic mean of 60.1."]}, "run_times": {"this_property": ["r²SCAN single point with band energies, 5 runs (18 atoms, 288 k-points): from 8 s (bands at 48 k-points) to 15 s (bands at 320 k-points) on 16 vCPUs (AMD EPYC), summing to 60 s.", "BoltzTraP2, band interpolation and Boltzmann transport, 3 runs (18 atoms, 8 bands): from 4 s (48 irreducible k-points) to 5 s (347 irreducible k-points) on 4 vCPUs (AMD EPYC), summing to 13 s.", "Together these used 17 vCPU-minutes."]}}